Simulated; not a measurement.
{"formula": "LaCu4Al2", "space_group": "I4/mmm", "property": "orbital make-up of the electronic states", "method": {"name": "r²SCAN, with Löwdin's projections of the states", "program": "our DFT code", "known_error": "In our tests on 61 crystals, our DFT code and VASP agreed within 0.05 eV on a centre and 1 point on a share nine times in ten, but another choice of orbitals often changes a share by 10 to 60% of itself, and typically moves a centre by 0.1 eV, or by 0.3 for an early metal's d and 0.7 for a metal's p."}, "notes": ["Our DFT code projects the states on free atoms' orbitals, made orthogonal by Löwdin's method, and our own script averages over energy, so counts and shares are approximate.", "A shell's centre is the mean energy of the middle 80% of its filled states, over all its element's atoms, and its marks are the means around their 10% and 90% points. Its count includes its share of the bonds, so a formally empty shell has one too.", "Energies are from the Fermi level, and states are counted down to −12 eV, or −17 for La 5d and Al 3p. A shell may have gaps between its marks, so its centre is a mean and needn't be a level. Weight in a distant band can pull a mark far out, and the centre too.", "Densities of states are of both spins, and are converged to about 5%, except beside narrow peaks and in dips. Those at the Fermi level are averaged over about 0.1 eV, so beside a steep edge they take in its tail.", "The rest of the states lies in shells that aren't named, such as most elements' outer s, or in no orbital, as between the atoms. Most metals' empty p shells aren't projected on, so their neighbours' counts and shares take in part of that weight.", "The d shell of La is wide enough to take in part of the neighbours' states, so its weight in the filled states and at the Fermi level can be too high.", "The f shell of La is empty in the free atom, so its count is mixed in from other states, and its weight in the filled states and at the Fermi level depends much on the projection."], "values": {"filled_shells": {"La 5d": {"electrons_per_atom": 2.7, "centre_eV": -2.76, "lower_mark_eV": -6.1, "upper_mark_eV": -0.3}, "La 4f": {"electrons_per_atom": 0.2, "centre_eV": -2.29, "lower_mark_eV": -4.4, "upper_mark_eV": -0.3}, "Cu 3d": {"electrons_per_atom": 9.7, "centre_eV": -3.37, "lower_mark_eV": -4.3, "upper_mark_eV": -2.5}, "Al 3p": {"electrons_per_atom": 2.6, "centre_eV": -3.49, "lower_mark_eV": -7.0, "upper_mark_eV": -0.6}}, "states_at_the_fermi_level_per_eV_per_atom": 0.4, "mean_states_per_eV_per_atom_in_ranges_from_the_fermi_level": {"−1.5 to 0 eV": 0.4, "−0.3 to 0 eV": 0.44, "0 to 0.3 eV": 0.36, "0 to 1.5 eV": 0.29}, "shares_at_the_fermi_level_percent": {"Al 3p": 30, "La 5d": 27, "Cu 3d": 15, "La 4f": 3, "the rest": 24}, "states_at_the_fermi_level_per_eV_per_atom_of_its_element": {"La 5d": 0.77, "La 4f": 0.083, "Cu 3d": 0.1, "Al 3p": 0.42}}, "structure": {"cell": {"a": 6.467, "c": 5.249}, "sites": [["La", "2a", 0, 0, 0], ["Cu", "8h", 0.3108, 0.3108, 0], ["Al", "4d", 0, 0.5, 0.25]], "relaxed_in": "r²SCAN", "starting_structure": "a calculated one from the Alexandria database"}, "ground_state": {"method": "r²SCAN", "program": "our DFT code", "energy_above_hull_meV_per_atom": 37, "magnetic_order": "none"}, "notes_on_the_results": {"notes": ["Within 1.5 eV of the Fermi level the density of states, per eV and atom and averaged over about 0.1 eV, is highest (0.49) at the upper end of that range. Within 1.5 eV of the Fermi level it is lowest (0.16) at +0.75 eV."]}, "run_times": {"this_property": ["Our DFT code, r²SCAN single point with density of states (7 atoms, 9×9×9 k-mesh, 16×16×16 k-mesh for the density of states): 15 s on 16 vCPUs (AMD EPYC)."]}}